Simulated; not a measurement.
{"subject": "A step of wet etching: the Si–N bond of Si(OSiH₃)₃–NHSiH₃, attacked in water by water, helped by H₃PO₄, with 3 further water molecules", "context": "The cluster is a free molecule that stands for one site of silicon oxynitride, with no lattice to hold it. The etchant is met in hot phosphoric acid. Clusters and etchants are crossed systematically, so this needn't be a workable etch, and one step's rate isn't a film's etch rate.", "cluster_smiles": "[SiH3]O[Si:1](O[SiH3])(O[SiH3])[NH:2][SiH3]", "etchant_smiles": "[OH2:3].OP(O)(O)=O", "numbered_atoms": "1 is the centre, 2 leaves it, and 3 or an atom like it attacks. Protons on N, O, S and halogens are free to move, so the names are of the starting forms.", "total_charge": 0, "method": {"search": "A learned potential (OrbMol-v2), with a correction for the solvent that we fitted to DFT, searched at random for the complexes, intermediates and saddles, with protons passing directly or by way of the other molecules. It kept only paths on which the named etchant breaks the named bond, though a water may bind the centre too, and which leave the cluster's other bonds whole. So an attack by another of the molecules, on another bond or on a capping group may be faster. Most of that search ran on a quicker network that we taught to copy the potential, which then refined the lowest. All structures are closed shells, so no path by way of radicals, or of the solid's own electrons and holes, was searched.", "structures_and_vibrations": "B3LYP-D4 in PySCF, in a C-PCM continuum of water with SMD's radii (but at least 2 Å for metals), then converged the lowest candidates, followed each saddle downhill to both its ends by relaxations in short steps, and gave the vibrations, by differences of its forces. Its basis is def2-SVP on H to F, and def2-TZVP on heavier atoms without the main groups' f functions, with diffuse functions on N, chalcogens and halogens. Every structure, vibration and energy here is from DFT or beyond. ", "energies": "Final energies are single points by PySCF, in the def2-TZVPD basis with density fitting, in SMD's continuum of water at 25 °C, with SMD18's radii for Br and I and at least 2 Å for each metal. Elements past Kr have def2's scalar-relativistic core potentials, and there is no other relativity, no spin–orbit coupling and no counterpoise correction. The second continuum is C-PCM, with 1.2 times the van der Waals radii (1.32 Å for H, and at least 2.4 Å for metals) and no surface tensions. The values in a vacuum are on the same structures. There most ions with two or more negative charges don't bind their last electrons, which only the basis holds in. CCSD(T) is a composite estimate of its basis limit in a vacuum, with ωB97M-V's solvation energy added: Hartree–Fock in quadruple zeta, MP2's correlation extrapolated from triple and quadruple zeta (both by PySCF), and Psi4's DLPNO-CCSD(T) less its local MP2 in triple zeta, with its normal cut-offs, but for a tight one on pairs and looser ones on triples. The bases are jun-cc-pV(n+d)Z for H, B to F and Al to Cl, cc-pwCVnZ for the d block, and aug-cc-pwCVnZ less its highest diffuse shell for the heavier p block, with core potentials from Cu on. The d block's outer cores and the heavier p block's d shells are correlated, and other cores are frozen. On 14 small reactions of ours, the local approximation was 0.014 eV (0.6% of their mean size) from canonical CCSD(T) on average, and at most 0.04 eV (3%), and bound every complex a little too weakly.", "charges_and_bond_orders": "Charges, Wiberg's bond orders (both in intrinsic atomic orbitals) and frontier levels are ωB97M-V's in SMD. Atoms are numbered by their lines in that point's own structure, and angles are in degrees.", "free_energies": "A free energy adds to each method's energy the zero-point and thermal terms of a rigid rotor and harmonic oscillator, with Grimme's free-rotor entropy for soft modes, at 1 mol/L. Each state is the lowest arrangement that was found for it, with no symmetry number or entropy of conformers, so values are for one bond. Changes of conformer and of hydrogen bonds, the moves of protons away from an intermediate's centre or within the reactants' and products' complexes, and a metal's uptake of water are all taken to be fast.", "barriers_and_rates": "The barrier is the largest rise in free energy along the path, from the separate reactants, their complex, or any intermediate that is reached before that rise's top. B3LYP-D4, with estimated thermal terms, judges which minima off the path are so reached. But where such a minimum seemed deep enough to raise the barrier, and its way in lay within about 30 kJ/mol of that top, ωB97M-V at 25 °C settles it for all methods. Every method's barrier is along the path that is lowest by ωB97M-V, which needn't be its own lowest. Rates are Eyring's, with no tunnelling or recrossing. The continuum is that of pure water at 25 °C at every temperature, which is a rough stand-in for a hot or concentrated bath, and its own entropy is counted in the energy. Bringing molecules together costs a gas's entropy here, so a barrier from the separate reactants probably grows too fast with temperature, by roughly 15 kJ/mol in 100 K, and these rates give no reliable activation energy."}, "known_errors": "These calculations missed their check against measurements, in every method. On 31 measured rates of molecules in water, ωB97M-V's barriers are 13 kJ/mol (17%) off on average, which is over a hundredfold in rate. It orders 49 of 53 clearly different pairs of molecules' rates rightly, but its differences are about as far off as the measured ones are large. Against 19 etch rates of Si, Ge and their compounds, each taken as one site's barrier, it's 27 kJ/mol (30%) off, and orders only 16 of 21 clear pairs rightly, so it doesn't predict selectivities. Its 22 activation energies are 30 kJ/mol (51%) too low on average. No molecule tested an oxidation, fluoride's attack on Si, or any bond of Si or Ge but Si–O, and nothing tested HfO₂, ZrO₂, a low-k film or any III–V compound but AlN. For Si–N bonds, ωB97M-V's barriers are 38 kJ/mol (40%) too low on average against six etch rates of silicon nitride, and they wrongly make it faster than silica in dilute HF. Water's own path also runs in such a bath, so a barrier above water's doesn't mean that this etchant slows the step. In our own tests, three new searches in place of the one, with an earlier and less thorough way of following them up, moved 102 barriers by 4 kJ/mol (6%) on average, 13 of them by over 10, and by at most 26. Converging and vibrating the structures again in a triple-zeta basis on every atom moved 21 smaller cases' barriers by 1.2 kJ/mol (1.4%) on average, and by at most 4. The forces leave out the grid's response. Adding it, on a finer grid, moved 34 structures' free energies by 0.3 kJ/mol on average (0.4% of a typical barrier), and by at most 3.", "separate_reactants": {"about": "The zero of every level is the cluster alone at 1 mol/L, and the etchant together with its waters at 1 mol/L, each in the continuum.", "cluster": {"centre": "Si3", "centre's_charge": 1.9, "centre's_neighbours": [{"atoms": "Si3–N2", "group": "NH(Si), which leaves", "length_ang": 1.697, "bond_order": 0.79, "charge": -1.2, "hydrogen_bonds_accepted": 0}, {"atoms": "Si3–O4", "group": "O(Si)", "length_ang": 1.627, "bond_order": 0.72, "charge": -1.01, "hydrogen_bonds_accepted": 0, "angle_from_the_leaving_atom": 106}, {"atoms": "Si3–O6", "group": "O(Si)", "length_ang": 1.635, "bond_order": 0.71, "charge": -1.01, "hydrogen_bonds_accepted": 0, "angle_from_the_leaving_atom": 114}, {"atoms": "Si3–O8", "group": "O(Si)", "length_ang": 1.626, "bond_order": 0.73, "charge": -1.01, "hydrogen_bonds_accepted": 0, "angle_from_the_leaving_atom": 112}], "highest_filled_eV": -9.997, "lowest_empty_eV": 0.778}, "etchant_with_its_waters": {"molecules": "H₃PO₄ + 4 H₂O", "highest_filled_eV": -11.133}}, "mechanism": "associative: the centre takes a new group, and the bond breaks afterwards", "lowest_path_found": [{"point": "the reactants' complex", "molecules": "Si₅H₁₃NO₃ + H₃PO₄ + 4 H₂O", "free_energy_at_25_C_kJ_per_mol": {"ωB97M-V": 28.2, "PBE0-D3(BJ)": 22.8, "r²SCAN-D4": 24.6, "LC-ωPBE-D3(BJ)": 24.8, "ωB97M-V in C-PCM": 35.3}, "energy_without_thermal_terms_by_ωB97M-V_kJ_per_mol": -36.9, "centre": "Si3", "centre's_charge": 1.88, "centre's_neighbours": [{"atoms": "Si3–N8", "group": "NH(Si), which leaves", "length_ang": 1.691, "bond_order": 0.8, "charge": -1.2, "hydrogen_bonds_accepted": 0}, {"atoms": "Si3–O2", "group": "O(Si)", "length_ang": 1.64, "bond_order": 0.71, "charge": -1.0, "hydrogen_bonds_accepted": 1, "angle_from_the_leaving_atom": 109}, {"atoms": "Si3–O4", "group": "O(Si)", "length_ang": 1.632, "bond_order": 0.71, "charge": -1.01, "hydrogen_bonds_accepted": 1, "angle_from_the_leaving_atom": 112}, {"atoms": "Si3–O6", "group": "O(Si)", "length_ang": 1.623, "bond_order": 0.74, "charge": -1.0, "hydrogen_bonds_accepted": 0, "angle_from_the_leaving_atom": 112}]}, {"point": "saddle 1", "what": "Between the two ends of its descents, Si3–O16 forms.", "unstable_mode_per_cm": "109i", "that_mode_mostly_changes": ["Si3–O16"], "free_energy_at_25_C_kJ_per_mol": {"ωB97M-V": 61.8, "PBE0-D3(BJ)": 67.7, "r²SCAN-D4": 64.6, "LC-ωPBE-D3(BJ)": 58.9, "ωB97M-V in C-PCM": 67.8}, "energy_without_thermal_terms_by_ωB97M-V_kJ_per_mol": -16.9, "centre": "Si3", "centre's_charge": 1.88, "centre's_neighbours": [{"atoms": "Si3–N8", "group": "NH₂(Si), which leaves", "length_ang": 1.866, "bond_order": 0.51, "charge": -0.95, "hydrogen_bonds_accepted": 0}, {"atoms": "Si3–O2", "group": "O(Si)", "length_ang": 1.617, "bond_order": 0.73, "charge": -1.0, "hydrogen_bonds_accepted": 0, "angle_from_the_leaving_atom": 96}, {"atoms": "Si3–O4", "group": "O(Si)", "length_ang": 1.61, "bond_order": 0.76, "charge": -1.0, "hydrogen_bonds_accepted": 0, "angle_from_the_leaving_atom": 96}, {"atoms": "Si3–O6", "group": "O(Si)", "length_ang": 1.609, "bond_order": 0.75, "charge": -1.0, "hydrogen_bonds_accepted": 0, "angle_from_the_leaving_atom": 96}, {"atoms": "Si3–O16", "group": "OH₂", "length_ang": 2.288, "bond_order": 0.21, "charge": -0.73, "hydrogen_bonds_accepted": 0, "angle_from_the_leaving_atom": 178}]}, {"point": "intermediate 1", "what": "an adduct", "molecules": "Si₅H₁₆NO₄⁺ + H₂PO₄⁻ + 3 H₂O", "free_energy_at_25_C_kJ_per_mol": {"ωB97M-V": 47.0, "PBE0-D3(BJ)": 46.9, "r²SCAN-D4": 43.8, "LC-ωPBE-D3(BJ)": 39.6, "ωB97M-V in C-PCM": 56.0}, "energy_without_thermal_terms_by_ωB97M-V_kJ_per_mol": -32.7, "centre": "Si3", "centre's_charge": 1.86, "centre's_neighbours": [{"atoms": "Si3–N8", "group": "NH₂(Si), which leaves", "length_ang": 1.958, "bond_order": 0.44, "charge": -0.94, "hydrogen_bonds_accepted": 0}, {"atoms": "Si3–O2", "group": "O(Si)", "length_ang": 1.641, "bond_order": 0.69, "charge": -1.01, "hydrogen_bonds_accepted": 0, "angle_from_the_leaving_atom": 88}, {"atoms": "Si3–O4", "group": "O(Si)", "length_ang": 1.643, "bond_order": 0.7, "charge": -1.01, "hydrogen_bonds_accepted": 0, "angle_from_the_leaving_atom": 89}, {"atoms": "Si3–O6", "group": "O(Si)", "length_ang": 1.629, "bond_order": 0.72, "charge": -1.01, "hydrogen_bonds_accepted": 0, "angle_from_the_leaving_atom": 92}, {"atoms": "Si3–O17", "group": "OH₂", "length_ang": 1.857, "bond_order": 0.44, "charge": -0.72, "hydrogen_bonds_accepted": 0, "angle_from_the_leaving_atom": 177}]}, {"point": "saddle 2", "what": "Between the two ends of its descents, H37 moves from O16 to O15.", "unstable_mode_per_cm": "609i", "that_mode_mostly_changes": ["O16–H37", "O15–H37"], "free_energy_at_25_C_kJ_per_mol": {"ωB97M-V": 51.5, "PBE0-D3(BJ)": 47.5, "r²SCAN-D4": 44.2, "LC-ωPBE-D3(BJ)": 41.9, "ωB97M-V in C-PCM": 60.1}, "energy_without_thermal_terms_by_ωB97M-V_kJ_per_mol": -20.7, "centre": "Si3", "centre's_charge": 1.85, "centre's_neighbours": [{"atoms": "Si3–N8", "group": "NH₂(Si), which leaves", "length_ang": 2.017, "bond_order": 0.4, "charge": -0.93, "hydrogen_bonds_accepted": 0}, {"atoms": "Si3–O2", "group": "O(Si)", "length_ang": 1.666, "bond_order": 0.65, "charge": -1.0, "hydrogen_bonds_accepted": 1, "angle_from_the_leaving_atom": 89}, {"atoms": "Si3–O4", "group": "O(Si)", "length_ang": 1.638, "bond_order": 0.72, "charge": -1.0, "hydrogen_bonds_accepted": 0, "angle_from_the_leaving_atom": 87}, {"atoms": "Si3–O6", "group": "O(Si)", "length_ang": 1.641, "bond_order": 0.71, "charge": -1.0, "hydrogen_bonds_accepted": 0, "angle_from_the_leaving_atom": 85}, {"atoms": "Si3–O16", "group": "OH", "length_ang": 1.783, "bond_order": 0.52, "charge": -0.77, "hydrogen_bonds_accepted": 2, "angle_from_the_leaving_atom": 180}], "other_changing_bonds": [{"atoms": "O15–H37", "length_ang": 1.175, "bond_order": 0.45}, {"atoms": "O16–H37", "length_ang": 1.237, "bond_order": 0.38}]}, {"point": "intermediate 2", "what": "an adduct", "molecules": "Si₅H₁₅NO₄ + H₃PO₄ + 3 H₂O", "free_energy_at_25_C_kJ_per_mol": {"ωB97M-V": 23.1, "PBE0-D3(BJ)": 20.1, "r²SCAN-D4": 17.8, "LC-ωPBE-D3(BJ)": 15.9, "ωB97M-V in C-PCM": 24.5}, "energy_without_thermal_terms_by_ωB97M-V_kJ_per_mol": -56.9, "centre": "Si3", "centre's_charge": 1.85, "centre's_neighbours": [{"atoms": "Si3–N8", "group": "NH₂(Si), which leaves", "length_ang": 2.04, "bond_order": 0.39, "charge": -0.93, "hydrogen_bonds_accepted": 0}, {"atoms": "Si3–O2", "group": "O(Si)", "length_ang": 1.658, "bond_order": 0.67, "charge": -1.01, "hydrogen_bonds_accepted": 0, "angle_from_the_leaving_atom": 84}, {"atoms": "Si3–O4", "group": "O(Si)", "length_ang": 1.759, "bond_order": 0.55, "charge": -0.98, "hydrogen_bonds_accepted": 1, "angle_from_the_leaving_atom": 178}, {"atoms": "Si3–O6", "group": "O(Si)", "length_ang": 1.646, "bond_order": 0.68, "charge": -1.0, "hydrogen_bonds_accepted": 0, "angle_from_the_leaving_atom": 89}, {"atoms": "Si3–O16", "group": "OH", "length_ang": 1.659, "bond_order": 0.73, "charge": -0.89, "hydrogen_bonds_accepted": 1, "angle_from_the_leaving_atom": 85}]}, {"point": "saddle 3", "what": "Between the two ends of its descents, Si3–N8 breaks.", "unstable_mode_per_cm": "135i", "that_mode_mostly_changes": ["Si3–N8"], "free_energy_at_25_C_kJ_per_mol": {"ωB97M-V": 31.1, "PBE0-D3(BJ)": 31.9, "r²SCAN-D4": 26.8, "LC-ωPBE-D3(BJ)": 29.6, "ωB97M-V in C-PCM": 30.2}, "energy_without_thermal_terms_by_ωB97M-V_kJ_per_mol": -44.0, "centre": "Si3", "centre's_charge": 1.89, "centre's_neighbours": [{"atoms": "Si3–N8", "group": "NH₂(Si), which leaves", "length_ang": 2.473, "bond_order": 0.19, "charge": -0.97, "hydrogen_bonds_accepted": 0}, {"atoms": "Si3–O2", "group": "O(Si)", "length_ang": 1.628, "bond_order": 0.71, "charge": -1.0, "hydrogen_bonds_accepted": 0, "angle_from_the_leaving_atom": 80}, {"atoms": "Si3–O4", "group": "O(Si)", "length_ang": 1.701, "bond_order": 0.61, "charge": -0.99, "hydrogen_bonds_accepted": 1, "angle_from_the_leaving_atom": 178}, {"atoms": "Si3–O6", "group": "O(Si)", "length_ang": 1.622, "bond_order": 0.72, "charge": -1.0, "hydrogen_bonds_accepted": 0, "angle_from_the_leaving_atom": 83}, {"atoms": "Si3–O16", "group": "OH", "length_ang": 1.641, "bond_order": 0.75, "charge": -0.89, "hydrogen_bonds_accepted": 1, "angle_from_the_leaving_atom": 78}]}, {"point": "the products' complex", "molecules": "Si₄H₁₀O₄ + H₂PO₄⁻ + SiH₆N⁺ + 3 H₂O", "free_energy_at_25_C_kJ_per_mol": {"ωB97M-V": -17.7, "PBE0-D3(BJ)": -26.2, "r²SCAN-D4": -27.6, "LC-ωPBE-D3(BJ)": -21.7, "ωB97M-V in C-PCM": -10.6}, "energy_without_thermal_terms_by_ωB97M-V_kJ_per_mol": -89.6, "centre": "Si3", "centre's_charge": 1.94, "centre's_neighbours": [{"atoms": "Si3–N8", "group": "NH₃(Si), which leaves", "length_ang": 3.74, "bond_order": 0, "charge": -0.79, "hydrogen_bonds_accepted": 0}, {"atoms": "Si3–O2", "group": "O(Si)", "length_ang": 1.62, "bond_order": 0.73, "charge": -1.01, "hydrogen_bonds_accepted": 0}, {"atoms": "Si3–O4", "group": "O(Si)", "length_ang": 1.637, "bond_order": 0.7, "charge": -1.01, "hydrogen_bonds_accepted": 1}, {"atoms": "Si3–O6", "group": "O(Si)", "length_ang": 1.616, "bond_order": 0.74, "charge": -1.01, "hydrogen_bonds_accepted": 0}, {"atoms": "Si3–O10", "group": "OH", "length_ang": 1.622, "bond_order": 0.78, "charge": -0.91, "hydrogen_bonds_accepted": 1}], "imaginary_modes_counted_as_real_per_cm": ["5i"]}], "barrier": {"at_25_C_kJ_per_mol": {"ωB97M-V": 61.8, "PBE0-D3(BJ)": 67.7, "r²SCAN-D4": 64.6, "LC-ωPBE-D3(BJ)": 58.9, "ωB97M-V in C-PCM": 67.8}, "range_over_the_methods_kJ_per_mol": 8.9, "that_range_as_percent_of_ωB97M-V's_barrier": 14, "by_ωB97M-V_it_runs": "from the separate reactants to saddle 1", "its_parts_by_ωB97M-V_kJ_per_mol": {"energy_in_a_vacuum": -38.1, "the_continuum": 21.2, "zero_point_energy": 16.2, "thermal_enthalpy": -1.7, "minus_T_times_entropy": 64.2}, "the_same_rise_by_the_structures'_B3LYP-D4_kJ_per_mol": 60.0}, "rates": [{"celsius": 25, "barrier_by_ωB97M-V_kJ_per_mol": 61.8, "log10_of_the_rate_per_second_with_1_mol_per_L_of_etchant": {"ωB97M-V": 2.0, "PBE0-D3(BJ)": 0.9, "r²SCAN-D4": 1.5, "LC-ωPBE-D3(BJ)": 2.5, "ωB97M-V in C-PCM": 0.9}, "log10_of_the_dilute_rate_constant_from_the_separate_reactants_by_ωB97M-V_L_per_mol_s": 2.0}, {"celsius": 80, "barrier_by_ωB97M-V_kJ_per_mol": 73.6, "log10_of_the_rate_per_second_with_1_mol_per_L_of_etchant": {"ωB97M-V": 2.0, "PBE0-D3(BJ)": 1.1, "r²SCAN-D4": 1.6, "LC-ωPBE-D3(BJ)": 2.4, "ωB97M-V in C-PCM": 1.1}}, {"celsius": 160, "barrier_by_ωB97M-V_kJ_per_mol": 90.7, "log10_of_the_rate_per_second_with_1_mol_per_L_of_etchant": {"ωB97M-V": 2.0, "PBE0-D3(BJ)": 1.3, "r²SCAN-D4": 1.7, "LC-ωPBE-D3(BJ)": 2.4, "ωB97M-V in C-PCM": 1.3}}], "net_reaction": {"about": "That bond's reaction with the neutral reagent, between separate molecules in the continuum with no explicit water, each at 1 mol/L but for water, which is pure. Against eight measured equilibria, ωB97M-V's net reactions are 28 kJ/mol (109%) too favourable for the four in which HF replaces a borate's OH, and 6 (47%) off on average for the rest.", "smiles": "O + [SiH3]N[Si](O[SiH3])(O[SiH3])O[SiH3] >> N[SiH3] + O[Si](O[SiH3])(O[SiH3])O[SiH3]", "free_energy_at_25_C_kJ_per_mol": {"ωB97M-V": -34.3, "PBE0-D3(BJ)": -31.2, "r²SCAN-D4": -37.1, "LC-ωPBE-D3(BJ)": -28.9, "CCSD(T)": -34.4, "ωB97M-V in C-PCM": -38.7}, "energy_without_thermal_terms_by_ωB97M-V_kJ_per_mol": -17.4}, "other_saddles_or_held_points": {"about": "These are the structures' own B3LYP-D4 energies, with no thermal terms, above the reactants' complex. None is on the paths above.", "list": [{"between": ["the reactants' complex", "an adduct"], "is_a_saddle": true, "energy_kJ_per_mol": 30.9, "changing_bonds_ang": ["Si–O 2.36"]}, {"between": ["the reactants' complex", "an adduct"], "is_a_saddle": true, "energy_kJ_per_mol": 41.5, "changing_bonds_ang": ["Si–O 2.35"]}, {"between": ["intermediate 1", "an adduct"], "is_a_saddle": true, "energy_kJ_per_mol": 52.0, "changing_bonds_ang": ["N–H 1.34", "O–H 1.47", "O–H 1.04", "O–H 1.19"]}, {"between": ["the reactants' complex", "intermediate 2"], "is_a_saddle": true, "energy_kJ_per_mol": 54.2, "changing_bonds_ang": ["Si–O 1.94", "O–H 1.19", "O–H 1.23"]}]}, "starts_in_the_search": 9297, "series": ["Si–NHSiH₃, with NH₂ or OSiH₃ on the centre, in which what changes is the number of OSiH₃ groups on the centre", "Si(OSiH₃)₃–NHSiH₃ with each etchant"], "structures_ang": {"the separate cluster": ["Si -1.515 -2.627 -0.269", "N -1.395 -1.097 0.542", "Si -0.470 0.241 0.056", "O 0.039 -0.096 -1.452", "Si 1.338 -0.160 -2.464", "O 0.831 0.514 1.007", "Si 1.923 -0.288 1.950", "O -1.337 1.615 0.076", "Si -1.200 3.212 0.478", "H -2.203 -3.566 0.648", "H -2.288 -2.540 -1.535", "H -0.168 -3.153 -0.604", "H -1.940 -1.002 1.400", "H 2.587 -0.250 -1.671", "H 1.365 1.059 -3.306", "H 1.194 -1.359 -3.321", "H 3.128 0.563 2.068", "H 1.342 -0.527 3.292", "H 2.277 -1.586 1.326", "H -1.020 3.349 1.943", "H -0.039 3.812 -0.222", "H -2.448 3.885 0.057"], "the reactants' complex": ["Si 0.788 1.307 2.623", "O 1.119 1.305 0.991", "Si 0.313 1.682 -0.386", "O 1.409 1.675 -1.596", "Si 2.597 2.625 -2.250", "O -0.281 3.189 -0.282", "Si -1.597 4.170 -0.144", "N -0.896 0.526 -0.635", "Si -2.092 0.406 -1.877", "O 1.855 -1.209 -2.034", "O 0.233 -2.824 -0.828", "P 0.348 -2.945 0.734", "O -0.354 -1.687 1.367", "O 1.857 -2.799 1.139", "O -0.205 -4.244 1.193", "O -2.894 -1.804 1.664", "O -2.893 -4.508 1.581", "O 3.096 -0.624 0.370", "H -0.666 1.130 2.836", "H 1.555 0.203 3.235", "H 1.222 2.604 3.191", "H 3.479 3.135 -1.173", "H 1.983 3.763 -2.973", "H 3.369 1.781 -3.187", "H -2.801 3.357 0.150", "H -1.352 5.127 0.958", "H -1.786 4.904 -1.417", "H -3.289 -4.914 0.795", "H -2.274 1.761 -2.454", "H -1.700 -0.524 -2.968", "H -3.374 -0.079 -1.304", "H 2.490 -1.025 -1.307", "H 1.479 -0.332 -2.227", "H 0.824 -2.141 -1.303", "H -0.776 -0.305 -0.048", "H 2.342 -1.953 0.876", "H -3.354 -1.415 0.904", "H -1.377 -1.730 1.474", "H -3.053 -2.784 1.602", "H -1.919 -4.500 1.407", "H 2.573 0.162 0.631", "H 4.005 -0.466 0.668"], "saddle 1": ["Si -3.548 -1.792 1.603", "O -2.405 -0.722 1.089", "Si -1.045 -0.414 0.271", "O -0.846 -1.018 -1.209", "Si -1.024 -2.258 -2.279", "O 0.256 0.030 1.106", "Si 1.208 -0.066 2.445", "N -1.528 1.305 -0.273", "Si -2.179 2.423 1.002", "O 2.877 -0.792 -1.168", "O 2.867 1.692 0.011", "P 1.831 2.656 -0.464", "O 2.642 3.929 -1.026", "O 0.954 3.229 0.757", "O 0.804 2.218 -1.474", "O -0.490 -2.549 0.877", "O 1.378 0.257 -3.274", "O 1.991 -3.002 0.073", "H -3.978 -2.649 0.475", "H -2.996 -2.631 2.692", "H -4.693 -1.002 2.108", "H -1.372 -1.675 -3.594", "H 0.242 -3.016 -2.383", "H -2.114 -3.155 -1.830", "H 0.515 -0.886 3.468", "H 1.425 1.297 2.974", "H 2.500 -0.695 2.103", "H -0.684 1.720 -0.746", "H -1.993 3.805 0.521", "H -3.614 2.100 1.125", "H -1.458 2.160 2.257", "H 2.885 0.059 -0.667", "H 2.369 -0.566 -1.980", "H -2.228 1.220 -1.023", "H 2.073 4.618 -1.410", "H 1.455 3.379 1.576", "H 2.316 -2.167 -0.365", "H -0.545 -2.784 1.817", "H 1.159 1.009 -2.668", "H 1.956 0.642 -3.949", "H 2.585 -3.140 0.826", "H 0.451 -2.765 0.604"], "intermediate 1": ["Si -0.848 -0.791 -2.763", "O -0.438 -1.026 -1.192", "Si 0.572 -0.850 0.089", "O 1.912 -1.787 0.248", "Si 3.269 -2.216 -0.580", "O 0.225 0.242 1.248", "Si 0.077 0.848 2.759", "N -0.471 -2.233 1.003", "Si -0.839 -3.703 0.026", "O -2.934 1.371 -0.157", "O 1.264 3.829 0.250", "P 0.023 3.472 -0.508", "O -0.436 4.833 -1.245", "O -1.140 3.150 0.526", "O 0.107 2.367 -1.537", "O -2.994 -0.854 1.492", "O 1.553 0.407 -0.862", "O 3.123 1.906 0.567", "H -1.200 -2.107 -3.347", "H 0.268 -0.191 -3.529", "H -2.031 0.101 -2.820", "H 4.313 -1.171 -0.444", "H 3.763 -3.485 -0.001", "H 2.950 -2.410 -2.015", "H 0.507 -0.179 3.742", "H 0.928 2.048 2.909", "H -1.337 1.199 3.019", "H -1.372 -1.798 1.285", "H 0.272 -3.947 -0.912", "H -2.109 -3.452 -0.681", "H -0.980 -4.838 0.964", "H -2.938 0.564 0.410", "H -2.810 1.049 -1.063", "H 0.003 -2.487 1.878", "H -1.231 4.730 -1.796", "H -1.805 2.449 0.234", "H -3.125 -0.561 2.408", "H -3.764 -1.412 1.298", "H 2.262 0.884 -0.317", "H 0.967 1.189 -1.196", "H 3.943 2.182 0.129", "H 2.499 2.678 0.481"], "saddle 2": ["Si -0.041 -2.772 1.650", "O 0.298 -1.238 1.118", "Si -0.465 0.239 1.023", "O -2.085 0.346 1.248", "Si -3.590 0.048 0.655", "O 0.516 1.552 0.949", "Si 1.346 2.698 0.113", "N -0.289 0.430 3.023", "Si 1.387 0.683 3.644", "O -0.788 -2.537 -1.712", "O 3.764 -0.942 -2.499", "P 2.475 -1.110 -1.792", "O 1.792 -2.484 -2.179", "O 2.753 -1.171 -0.218", "O 1.437 0.014 -2.022", "O -0.608 0.067 -0.746", "O -1.964 1.730 -2.275", "O 0.148 1.478 -4.016", "H 0.882 -3.699 0.964", "H -1.453 -3.103 1.355", "H 0.178 -2.826 3.117", "H -4.407 -0.532 1.746", "H -3.528 -0.904 -0.479", "H -4.197 1.322 0.204", "H 0.720 2.956 -1.203", "H 2.748 2.258 -0.067", "H 1.321 3.942 0.919", "H -0.866 1.242 3.273", "H 1.656 2.133 3.619", "H 2.326 -0.067 2.791", "H 1.430 0.170 5.031", "H -1.316 -2.616 -2.520", "H -0.933 -1.618 -1.393", "H -0.750 -0.354 3.500", "H 0.794 -2.536 -2.015", "H 1.938 -1.209 0.334", "H 0.446 0.026 -1.393", "H -1.179 0.728 -1.241", "H -2.017 2.629 -1.916", "H -1.250 1.763 -2.960", "H 0.635 2.293 -4.214", "H 0.735 0.970 -3.415"], "intermediate 2": ["Si 0.153 -0.187 3.170", "O -0.974 -0.262 1.970", "Si -1.001 -0.625 0.352", "O 0.747 -0.532 0.179", "Si 1.797 -1.718 -0.295", "O -1.052 -2.206 -0.105", "Si -1.564 -3.759 -0.127", "N -3.026 -0.669 0.598", "Si -3.599 -1.390 2.144", "O 4.350 1.916 -2.713", "O 0.592 3.901 -0.397", "P 1.440 2.712 -0.963", "O 2.718 3.447 -1.465", "O 1.878 1.807 0.250", "O 0.719 1.896 -1.991", "O -1.315 0.576 -0.748", "O 2.309 0.414 -3.669", "O -1.754 3.097 0.359", "H -0.589 -0.130 4.451", "H 1.020 -1.390 3.159", "H 0.991 1.027 3.035", "H 3.157 -1.135 -0.200", "H 1.553 -2.132 -1.699", "H 1.719 -2.908 0.585", "H -1.078 -4.394 -1.373", "H -3.049 -3.804 -0.094", "H -1.029 -4.485 1.049", "H -3.458 -1.115 -0.219", "H -4.974 -1.892 1.923", "H -3.598 -0.335 3.173", "H -2.713 -2.516 2.498", "H 4.920 1.419 -2.106", "H 3.712 1.252 -3.087", "H -3.339 0.308 0.547", "H 3.410 2.848 -1.939", "H 1.439 0.894 0.262", "H -0.548 0.935 -1.258", "H 2.259 -0.529 -3.455", "H 1.661 0.856 -3.068", "H -1.739 2.176 0.009", "H -1.809 3.001 1.323", "H -0.335 3.629 -0.066"], "saddle 3": ["Si -0.178 0.280 3.116", "O -0.909 -0.330 1.776", "Si -0.716 -0.808 0.232", "O 0.974 -0.691 0.083", "Si 2.126 -1.862 -0.155", "O -0.890 -2.392 -0.070", "Si -1.407 -3.922 0.223", "N -3.181 -0.886 0.407", "Si -3.745 -1.298 2.017", "O 4.435 2.166 -2.400", "O 0.365 3.729 -0.329", "P 1.359 2.667 -0.900", "O 2.566 3.550 -1.332", "O 1.862 1.775 0.303", "O 0.774 1.804 -1.976", "O -1.177 0.268 -0.919", "O -1.967 2.716 0.154", "O 2.697 0.236 -3.192", "H -0.858 -0.289 4.301", "H 1.258 -0.087 3.139", "H -0.314 1.756 3.123", "H 3.436 -1.173 -0.138", "H 1.928 -2.544 -1.453", "H 2.072 -2.862 0.938", "H -0.791 -4.808 -0.791", "H -2.884 -3.987 0.111", "H -0.993 -4.344 1.581", "H -3.516 -1.502 -0.338", "H -5.159 -1.757 2.008", "H -3.636 -0.095 2.870", "H -2.915 -2.398 2.559", "H 5.046 1.801 -1.741", "H 3.908 1.391 -2.734", "H -3.433 0.065 0.130", "H 3.356 3.024 -1.737", "H 1.571 0.816 0.242", "H -0.440 0.724 -1.404", "H -1.857 1.819 -0.239", "H -2.672 3.139 -0.361", "H 2.552 0.212 -4.150", "H 1.925 0.725 -2.824", "H -0.572 3.371 -0.127"], "the products' complex": ["Si -0.910 -2.152 -2.041", "O 0.343 -1.151 -1.652", "Si 0.986 0.333 -1.757", "O -0.257 1.393 -1.853", "Si -0.805 2.641 -2.801", "O 1.897 0.476 -3.083", "Si 3.373 0.605 -3.807", "N -1.691 0.908 0.791", "Si -2.646 2.216 1.615", "O 1.914 0.640 -0.463", "O 2.475 -1.304 2.748", "P 0.935 -1.004 2.498", "O 0.434 -0.954 4.007", "O 0.782 0.373 1.859", "O 0.266 -2.118 1.739", "O 3.892 -1.049 0.521", "O -2.360 -1.736 1.462", "O -2.207 -1.082 4.132", "H -0.769 -2.592 -3.449", "H -0.857 -3.324 -1.141", "H -2.195 -1.433 -1.872", "H -1.961 3.234 -2.091", "H -1.225 2.118 -4.121", "H 0.266 3.648 -2.976", "H 3.259 1.586 -4.910", "H 4.377 1.064 -2.819", "H 3.766 -0.717 -4.347", "H -1.508 1.102 -0.207", "H -2.769 1.792 3.022", "H -3.949 2.285 0.929", "H -1.859 3.454 1.461", "H -2.143 -0.032 0.853", "H 1.485 0.577 0.451", "H 3.038 -1.243 1.916", "H -0.570 -0.982 4.092", "H 3.923 -1.877 0.017", "H 3.279 -0.465 0.019", "H -1.396 -1.994 1.488", "H -2.430 -1.319 3.200", "H -2.838 -2.472 1.055", "H -0.739 0.764 1.238", "H -2.606 -0.209 4.276"]}, "run_times": ["search by a learned potential (OrbMol-v2) plus a model of solvation (42 atoms): 1,451 s on 32 vCPUs (AMD EPYC).", "convergence of saddles, with the descents to their ends, by B3LYP-D4 in C-PCM water, in PySCF, 8 runs (42 atoms): 1,187 to 4,216 s each on 32 vCPUs (AMD EPYC, Intel Xeon).", "relaxation of the lowest candidates by B3LYP-D4 in C-PCM water, in PySCF, 4 runs (42 atoms): 1,529 to 2,032 s each on 32 vCPUs (AMD EPYC, Intel Xeon).", "vibrations by B3LYP-D4 in C-PCM water, in PySCF, 14 runs (42 atoms): 1,145 to 2,069 s each on 32 vCPUs (AMD EPYC, Intel Xeon).", "search by a learned potential (OrbMol-v2) plus a model of solvation, 3 runs (18 to 22 atoms): 213 to 636 s each on 16 vCPUs (AMD EPYC, Intel Xeon).", "relaxation of the lowest candidates by B3LYP-D4 in C-PCM water, in PySCF, 3 runs (18 to 22 atoms): 182 to 395 s each on 8 vCPUs (AMD EPYC).", "vibrations by B3LYP-D4 in C-PCM water, in PySCF, 3 runs (18 to 22 atoms): 315 to 541 s each on 16 vCPUs (AMD EPYC).", "search by a learned potential (OrbMol-v2) plus a model of solvation, 2 runs (3 to 7 atoms): 10 to 22 s each on 4 vCPUs (AMD EPYC).", "relaxation of the lowest candidates by B3LYP-D4 in C-PCM water, in PySCF, 2 runs (3 to 7 atoms): 17 to 19 s each on 4 vCPUs (AMD EPYC).", "vibrations by B3LYP-D4 in C-PCM water, in PySCF, 2 runs (3 to 7 atoms): 7 to 32 s each on 4 vCPUs (AMD EPYC).", "def2-TZVPD single points in PySCF, in four functionals in SMD water, and in ωB97M-V also in C-PCM and a vacuum, 7 runs (42 atoms): 1,125 to 1,447 s each on 16 vCPUs (AMD EPYC, Intel Xeon).", "def2-TZVPD single points in PySCF, in four functionals in SMD water, and in ωB97M-V also in C-PCM and a vacuum, 5 runs (3 to 22 atoms): 18 to 565 s each on 4 vCPUs (AMD EPYC, Intel Xeon)."]}